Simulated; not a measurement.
{"formula": "KNaThF6", "space_group": "P-3", "property": "orbital make-up of the electronic states", "method": {"name": "r²SCAN, with Löwdin's projections of the states", "program": "our DFT code", "known_error": "In our tests on 61 crystals, our DFT code and VASP agreed within 0.05 eV on a centre and 1 point on a share nine times in ten, but another choice of orbitals often changes a share by 10 to 60% of itself, and typically moves a centre by 0.1 eV, or by 0.3 for an early metal's d and 0.7 for a metal's p."}, "notes": ["Our DFT code projects the states on free atoms' orbitals, made orthogonal by Löwdin's method, and our own script averages over energy, so counts and shares are approximate.", "A shell's centre is the mean energy of the middle 80% of its filled states, over all its element's atoms, and its marks are the means around their 10% and 90% points. Its count includes its share of the bonds, so a formally empty shell has one too.", "What a shell has below the lowest energy that is counted, as in the 2s bands of N, O and F, is left out, so its count can be short.", "Energies are from the valence-band top, and states are counted down to −12 eV, or −17 for K 3p. A shell may have gaps between its marks, so its centre is a mean and needn't be a level. Weight in a distant band can pull a mark far out, and the centre too.", "The shares of the highest filled and the lowest empty state are means over any states that are degenerate with them. Those within 0.3 eV can differ, since a flatter band nearby can outweigh that state.", "In reality the 5f states of Th are much changed by spin–orbit coupling and by correlation, which are left out, so their figures are only a rough guide.", "The rest of the states lies in shells that aren't named, such as most elements' outer s, or in no orbital, as between the atoms. Most metals' empty p shells aren't projected on, so their neighbours' counts and shares take in part of that weight.", "The d shell of Th is wide enough to take in part of the neighbours' states, so its weight in the filled states can be too high.", "The f shell of Th is empty in the free atom, so its count is mixed in from other states, and its weight in the filled states depends much on the projection.", "r²SCAN puts the empty f levels of Th too low, so their share of the lowest empty states can be too high.", "These states are calculated without spin–orbit coupling, which would split Th 5f and Th 6d.", "The remaining notes are on the crystal's structure and ground state.", "The gap of a halide in r²SCAN is typically 25 to 35% too narrow, by our tests.", "With spin–orbit coupling a gap in r²SCAN is usually too narrow, so it needn't be nearer the real one than the gap without."], "structure": {"cell": {"a": 6.288, "c": 7.864}, "sites": [["K", "2d", "1/3", "2/3", 0.1096], ["Na", "2c", 0, 0, 0.2657], ["Th", "2d", "1/3", "2/3", 0.6234], ["F", "6g", 0.0774, 0.3875, 0.4011], ["F", "6g", 0.1052, 0.381, 0.8247]], "relaxed_in": "r²SCAN", "starting_structure": "a measured one from the Crystallography Open Database"}, "values": {"filled_shells": {"K 3p": {"electrons_per_atom": 6.0, "centre_eV": -8.9, "lower_mark_eV": -9.0, "upper_mark_eV": -8.9}, "Th 6d": {"electrons_per_atom": 1.1, "centre_eV": -2.2, "lower_mark_eV": -2.8, "upper_mark_eV": -1.1}, "Th 5f": {"electrons_per_atom": 0.5, "centre_eV": -1.29, "lower_mark_eV": -2.2, "upper_mark_eV": -0.5}, "F 2p": {"electrons_per_atom": 5.6, "centre_eV": -1.07, "lower_mark_eV": -2.4, "upper_mark_eV": -0.2}}, "shares_within_0.3_eV_of_the_valence_band_top_percent": {"F 2p": 96, "the rest": 3}, "shares_within_0.3_eV_of_the_conduction_band_bottom_percent": {"Th 5f": 95, "F 2p": 2, "Th 6d": 2, "the rest": 1}, "shares_of_the_highest_filled_state_percent": {"F 2p": 95, "the rest": 4}, "shares_of_the_lowest_empty_state_percent": {"Th 5f": 95, "Th 6d": 3, "the rest": 1}}, "ground_state": {"method": "r²SCAN", "program": "our DFT code", "energy_above_hull_meV_per_atom": 0, "magnetic_order": "none"}, "notes_on_the_results": {"notes": ["The highest energy at which K 3p holds most of the states is −8.85 eV, and the next band begins 6.00 eV above that."]}, "run_times": {"this_property": ["Our DFT code, r²SCAN single point with density of states (18 atoms, 100 k-points, 700-point k-mesh for the density of states): 20 s on 16 vCPUs (AMD EPYC)."]}}